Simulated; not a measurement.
{"formula": "NiCu4Au3", "space_group": "I4/mmm", "property": "optical response and colour of a metal", "method": {"name": "r²SCAN", "program": "dft", "known_error": "In our tests on 21 metals, its reflectance near 633 nm missed the measured one by 4 percentage points in the median, but by 19 to 28 in copper, TiN and AuAl₂, and in an earlier test by 38 in VN."}, "notes": ["The spectrum is that of independent particles, without local fields or spin–orbit coupling. The free electrons' damping isn't calculated, but taken as 0.1 eV. The transitions between bands are smeared by 0.1 eV, and their lifetimes, which would smooth peaks and dips, are left out.", "A reflectance is a flat surface's at normal incidence, and the colour is that of its mirror reflection in daylight. They and ε are means over polarisations. The film is free-standing and has that mean ε, and the sunlight is AM1.5G. The sphere is far smaller than the wavelength, and a value for a range is a mean over photon energy.", "r²SCAN puts the filled d bands of Cu and Au too high, so any transitions from them begin too low, in a true metal by some tenths of an eV.", "The lowest plasmon is taken as the first energy at which ε₁ rises through zero with an ε₂ under 2, or under 5 if that zero is sharp."], "structure": {"cell": {"a": 3.888, "c": 14.442}, "sites": [["Ni", "2a", 0, 0, 0], ["Cu", "8g", 0, 0.5, 0.1188], ["Au", "2b", 0, 0, 0.5], ["Au", "4e", 0, 0, 0.2484]], "relaxed_in": "r²SCAN", "starting_structure": "a calculated one from the Alexandria database"}, "values": {"unscreened_plasma_energy_of_free_electrons_eV": 6.47, "least_unscreened_plasma_energy_over_polarisations_eV": 6.3, "polarisation_of_plasmon_and_onset": "none, as they are those of the mean ε", "lowest_plasmon_eV": null, "interband_onset_eV": null, "reflectance_percent": {"450 nm": 57, "550 nm": 66, "633 nm": 70, "650 nm": 71}, "permittivity_at_633_nm": {"ε1": -13, "ε2": 15}, "interband_ε2": {"0.5 eV": 26, "0.75 eV": 42, "1 eV": 46, "1.25 eV": 36, "1.5 eV": 22, "2 eV": 14, "3 eV": 8.3, "5 eV": 5.1}, "plasmonic_quality_−ε1/ε2_at_633_nm": 0.88, "colour_CIELAB": {"L*": 85, "a*": 0, "b*": 8, "C*": 8}, "sunlight_absorbed_by_an_opaque_piece_percent": 29, "daylight_through_a_10_nm_film_percent": 30, "width_of_hyperbolic_range_eV": 0.0, "absorption_of_a_small_sphere_in_water_um2_per_um3": {"400 to 700 nm": 22, "700 to 1350 nm": 3.4}, "mean_interband_ε2_from_800_to_2500_nm": 36}, "ground_state": {"method": "r²SCAN", "program": "dft", "energy_above_hull_meV_per_atom": 39, "magnetic_order": "none"}, "notes_on_the_results": {"notes": ["The free electrons' plasma energy is 6.47 eV (6.3 across c and 6.8 along c). The mean ε₁ first rises through zero at 8.49 eV, but with an ε₂ of 2.8 that is too damped to count as a plasmon. With such a loss a zero counts only if its width is under a fifth of its energy, and this one's width is more than that energy. The mean ε has no plasmon up to 24 eV.", "Up to 8 eV, the mean ε₂ of the transitions between bands has a local peak of 48 at 0.9 eV. It is already over 1 at 0.3 eV, the lowest energy that is looked at, so no onset is given.", "The absorption of a small sphere of it in water has no strong, clear peak between 0.5 and 5 eV, but rises to 86 μm² per μm³ by 5 eV. The sphere's plasmon needs ε₁ near −3.5 and a small ε₂.", "From 6.12 eV to 7.13 eV, ε₁ is negative for one polarisation and positive for another. But to count as hyperbolic it has to be larger in size than ε₂ in both, and no such range is 0.05 eV wide. Within that stretch it comes nearest at 6.52 eV, where ε is −0.37 + 4.0i across c and 0.37 + 4.1i along c."]}, "run_times": {"this_property": ["r²SCAN single point with independent-particle optics (8 atoms, 512 k-points, 118 bands, k·p interpolation between the k-points): 1.8 min on 4 vCPUs (AMD EPYC)."]}}